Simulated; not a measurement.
{"formula": "CoGa2S4", "space_group": "I-42m", "property": "refractive index and optical absorption", "method": {"name": "r²SCAN by independent particles, moved to HSE06's gap, without excitons, local fields, phonons or spin–orbit coupling", "program": "dft", "known_error": "We have no test on magnets, and in our tests on 54 other crystals with direct gaps over 1.2 eV, it missed the refractive index measured below the gap by 3% on average."}, "notes": ["HSE06 can open a false gap in a magnetic chalcogenide, pnictide or intermetallic compound of V, Cr, Fe, Co or Ni that is really a metal, or make a real gap far too wide: in one of our tests three times the measured one.", "The onsets share the error of HSE06's gap. In our tests on 44 magnetic insulators of 3d metals, HSE06 missed the measured gap, mostly an edge of absorption, by 0.7 eV on average, and was usually too wide.", "The remaining notes are on the crystal's structure and ground state.", "r²SCAN can choose the wrong magnetic order, or give one to a crystal that really has none."], "caution": "Some of these results are doubtful; see the notes after them.", "values": {"refractive_index_at_long_wavelengths": 2.32, "electronic_permittivity": 5.39, "refractive_index_at_589_nm": 2.43, "refractive_index_at_589_nm_by_polarisation": {"across c": 2.39, "along c": 2.5}, "birefringence_at_long_wavelengths": 0.079, "birefringence_at_589_nm": 0.105, "abbe_number": 16, "onset_of_direct_absorption_at_1_per_μm_eV": 3.26, "onset_above_band_gap_eV": 0.17, "onset_of_direct_absorption_at_10_per_μm_eV": 3.38, "direct_absorption_at_589_nm_per_μm": 0, "efficiency_of_an_ideal_solar_cell_0.5_μm_thick_by_direct_absorption_percent": 2.4}, "structure": {"cell": {"a": 5.18, "c": 10.723}, "sites": [["Co", "2a", 0, 0, 0], ["Ga", "4d", 0, 0.5, 0.25], ["S", "8i", 0.2438, 0.2438, 0.3787]], "relaxed_in": "r²SCAN", "starting_structure": "a calculated one from the Alexandria database"}, "ground_state": {"method": "r²SCAN", "program": "dft", "energy_above_hull_meV_per_atom": 6, "magnetic_order": "antiferromagnetic"}, "notes_on_the_results": {"notes": ["Every transition is moved up by 1.70 eV, which makes the least direct gap 3.20 eV, as in HSE06. The band gap in HSE06 is 3.10 eV, and without phonons nothing is absorbed between the two.", "The transition across r²SCAN's least direct gap is weak: its Kane energy 2|p|²/m is 0.05 eV, as a mean over polarisations (0.07 across c and 0.00 along c). No transition at that point up to 3.0 eV higher has a mean Kane energy of 1 eV.", "Some polarisation reaches 1 per μm at 3.25 eV, and at 3.34 eV all of them do, a spread of 0.09 eV. By axis, it is first reached at 3.31 eV across c and 3.25 eV along c.", "Up to 10 eV, the mean ε₂, smoothed by 0.1 eV, has peaks of 1.7 at 3.5 eV, 3.5 at 4.1 eV and 9.1 at 7.8 eV.", "Sunlight (AM1.5G) offers 1.4 mA/cm² above the band gap of 3.10 eV, of which a film 500 nm thick on a mirror, with no reflection at its front, absorbs 0.9 by direct transitions. With only the radiative loss of a perfect absorber with that gap, a film's efficiency would be 2.4%. That is as uncertain as the absorption near the edge.", "The shift exceeds the gap that it corrects, so the strength of the absorption near the edge is uncertain. Where that absorption is strong, the index is uncertain too, even at long wavelengths. In a magnet one shift for all transitions is crude, and those within an ion's own shell, which colour many such crystals, are missing.", "The order of its spins splits polarisations that the given structure makes alike, so the spread of the onsets is unsure, and the birefringence may owe something to that order.", "The remaining notes are on the crystal's structure and ground state.", "The crystal lies 6 meV per atom above another structure of this formula, one from the Materials Project in space group I-4.", "Without a U, the gap in r²SCAN of a compound with moments on an open d shell can be several times too narrow."]}, "run_times": {"this_property": ["HSE06 single point with band energies (14 atoms, 30 k-points, bands at 9 k-points, spin-polarised): 54 s on 16 vCPUs (AMD EPYC).", "r²SCAN single point with independent-particle optics (14 atoms, 128 k-points, 64-point k-mesh for the optics, 133 bands, k·p interpolation between the k-points, spin-polarised): 54 s on 16 vCPUs (AMD EPYC).", "r²SCAN single point with independent-particle optics (14 atoms, 128 k-points, 1 k-point for the optics, 33 empty bands, spin-polarised): 38 s on 16 vCPUs (AMD EPYC).", "Together these used 39 vCPU-minutes."]}}